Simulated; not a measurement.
{"formula": "Na3Cu2IrO6", "space_group": "C2/m", "property": "magnetocrystalline anisotropy and orbital moments", "method": {"name": "r²SCAN with spin–orbit coupling, in the projected form, by second variation, and then self-consistently, without the spins' canting", "program": "dft", "known_error": "Our tests hardly cover such a crystal, and so don't give its error. r²SCAN has no unique form for spins that can tilt. On 60 random magnets with small cells, in the DFT code but with older PAW data and coarser k-meshes, the spin–orbit part in its multicollinear form, which we trust less, differed from the projected form's by a median of 21%, and had the other sign for 6."}, "notes": ["In the calculated order, spins are opposed in all of the Cu–Cu pairs at 2.95 Å and in none of the Cu–Ir pairs at 2.96 Å. The real crystal's pattern can be another.", "With 4d and 5d ions we have set three insulators against measurements, whose sizes are uncertain by a factor of two or three. For SrRu₂O₆ and NaOsO₃ r²SCAN gave the measured easy axis, but a smaller size, by up to about five times, or fifteen with canting left out. For (NH₄)₂ReF₆, with rubidium standing in for its ammonium, it gave about twice the size that a powder's susceptibility suggests, and the other sign.", "The anisotropy is for 0 K, and includes the dipolar energy. We haven't tested the orbital moments against measurements.", "An element's sites are numbered as they come in the structure.", "The remaining notes are on the crystal's structure and ground state.", "The magnetic orders were compared without spin–orbit coupling, which is strong on Ir, and can change which is lowest.", "r²SCAN+U can choose the wrong magnetic order, or give one to a crystal that really has none.", "Where Cu is beyond divalent, the gap and the moments can be false: r²SCAN with a U gave both to LaCuO₃, whose films are paramagnetic metals (Wang et al., arXiv:2504.07369, 2025)."], "caution": "The crystal's structure or ground state is in some doubt; see the notes after the results.", "structure": {"cell": {"a": 5.638, "b": 8.87, "c": 5.67, "beta": 112.95}, "sites": [["Na", "2a", 0, 0, 0], ["Na", "4g", 0, 0.3301, 0], ["Cu", "4h", 0, 0.1662, 0.5], ["Ir", "2d", 0, 0.5, 0.5], ["O", "4i", 0.2472, 0, 0.6771], ["O", "8j", 0.2066, 0.3368, 0.7183]], "relaxed_in": "r²SCAN+U (U = 3 eV on Cu)", "starting_structure": "a calculated one, made by putting other elements into a structure from the Materials Project or the Crystallography Open Database and relaxing it with the learned potential PET-OMat"}, "values": {"anisotropy_constant_MJ_per_m3": 12.8, "anisotropy_energy_meV_per_magnetic_atom": 3.5, "easy_axis": "[1 0.58 0.74]", "hard_axis": "[1 −0.74 0.97]", "direction_is_clear_of_the_known_error": null, "orbital_moments_μB": {"spins along [1 0.58 0.74]": {"Cu": 0.019, "Ir": 0.188, "O1": 0.011, "O2": 0.034}, "spins along [−0.69 0.09 1]": {"Cu": 0.079, "Ir": 0.157, "O1": 0.004, "O2": 0.014}}}, "ground_state": {"method": "r²SCAN+U", "program": "dft", "energy_above_hull_meV_per_atom": 29, "magnetic_order": "antiferromagnetic"}, "notes_on_the_results": {"notes": ["These values may be far off, even in sign, since it is an insulator whose Cu has 5 of one spin's d orbitals, and 4 of the other's, over 80% full. If its 4d or 5d ion has four d electrons, as its orbitals' occupations suggest, spin–orbit coupling may really cancel the moment.", "Spin–orbit coupling is added to the collinear state by second variation, and then self-consistently. In r²SCAN the spin moments within atomic spheres are Cu ±0.67; Ir ±0.76; O1 ±0.03; O2 ±0.26 and ±0.16 μB. This calculation leaves out the U, so its moments and gap differ from the ground state's. The magnetic atoms are taken to be those of Cu and Ir. Without spin–orbit coupling, and on a rough k-mesh, the gap is about 0.3 eV. With the coupling, the narrowest in the self-consistent runs is 0.27 eV.", "The easiest direction comes out as [1 0.58 0.74]. Spins along [−0.69 0.09 1] cost 3.48 meV per magnetic atom more, and along [1 −0.74 0.97], the hardest, 15.46. The barrier between the first two is K = 12.82 MJ/m³, to within about 0.16 from the k-points and their smearing. The order has less symmetry than the crystal, and this is for the domain whose spins are reversed by the shortest step along [1 −1 0] and kept by that along [110].", "In meV per magnetic atom, the energy along [−0.69 0.09 1] less that along [1 0.58 0.74] is made of +3.31 from spin–orbit coupling in second variation, +0.17 from making it self-consistent and +0.01 from the dipolar fields between the atoms (without a sample's shape). Half the change in each element's spin–orbit energy is Na +0.00, Cu −0.10, Ir +2.80, O +0.09. That splits what two elements cause together equally between them, and would add up to the first part if second order were exact.", "Orbital moments are means over a site's atoms, projected on orthogonalised (Löwdin) atomic orbitals, in second variation, and positive where parallel to the atom's spin.", "The dipolar part is summed over the spin density of the run without spin–orbit coupling. It leaves out each atom's field on itself, taking an atom to be all the points that lie nearest to it.", "In its projected form, r²SCAN sees the spin density only along the direction that is being tested, so a tilt of the spins away from that direction has no exchange field. Symmetry lets the spins cant when they lie along some of these directions. The projected form leaves out the energy of that canting, which can exceed the whole anisotropy, and reverse its sign. Second variation in the multicollinear form, which includes canting but can also give an ion a false anisotropy, above all one of spin ½, would make the whole energy along [−0.69 0.09 1] less that along [1 0.58 0.74] +3.29 meV per magnetic atom, in place of +3.48.", "The finest k-mesh has 2,025 points, with a smearing of 0.05 eV. The directions are compared by their free energies at that smearing. The PAW data and the cutoff, of 627 eV, are the defaults of the DFT code.", "The remaining notes are on the crystal's structure and ground state.", "In its magnetic order, a distortion strains the crystal by up to 0.8% and shifts atoms by up to 0.06 Å, which is averaged out in the structure that is given.", "The crystal has moments on Ir, which has no U, and in our tests on such compounds the gap in r²SCAN+U was typically a third of HSE06's.", "The ground state's gap with spin–orbit coupling isn't given."]}, "run_times": {"this_property": ["r²SCAN single point (24 atoms, 75 k-points, spin-polarised): 20 s on 16 vCPUs (Intel Xeon).", "NumPy and SciPy, dipolar sum over the spin density: 8 s on 16 vCPUs (Intel Xeon).", "r²SCAN single point with force-theorem magnetic anisotropy, continued from the converged state, 2 runs (24 atoms, 75 k-points, spin-polarised): 4.9 min (600-point k-mesh for the non-self-consistent bands) and 10 min (2,025-point k-mesh for the non-self-consistent bands) on 16 vCPUs (Intel Xeon).", "r²SCAN+SOC single point, 6 runs (24 atoms, 600 k-points, non-collinear): 7.6 to 10 min each on 16 vCPUs (Intel Xeon), summing to 52 min.", "r²SCAN single point with force-theorem magnetic anisotropy (24 atoms, 75 k-points, 600-point k-mesh for the non-self-consistent bands, spin-polarised): 9.7 min on 16 vCPUs (Intel Xeon).", "Together these used 21 vCPU-hours."]}}